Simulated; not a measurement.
{"formula": "CuB2O4", "space_group": "I-42d", "property": "relaxed structure and ground state", "method": {"name": "r²SCAN+D4", "program": "dft", "in_general": "The crystal is relaxed with density functional theory in a plane-wave PAW code, using r²SCAN+D4, with spin. That is r²SCAN, a meta-GGA functional, with the D4 correction for dispersion forces. DFT starts from a learned potential's guess (PET-MAD or PET-OMat) where that lies near the starting structure, and from the starting structure too where the guess goes far. A few collinear magnetic orders are tried wherever a moment survives, and the relaxation keeps the starting symmetry unless such an order lowers it. All this is at 0 K, for perfectly ordered crystals, without zero-point energy, spin–orbit coupling or a Hubbard U. D4 adds an attraction between pairs of atoms, whose strength goes by their elements, their numbers of neighbours and their estimated charges, and a term for triples. For many elements the pairs' strength can change abruptly with the number of neighbours, which put steps of up to 40 meV per atom in the energies of their measured crystals as we scaled the cells. Such steps turned up with Be, Na, Mg, K, Ca, Cr, Mn, Fe, Co, Ni, Rb, Sr, Tc, Ru, Pd, In, Sn, Cs, Ba, Eu, Re, Os, Tl and Pb, though seldom with some of them. Smaller ones, of up to about 7 meV per atom, also turned up with some of the other elements, most often Mo and W."}, "values": {"volume_Å3_per_atom": 8.77, "density_g_per_cm3": 4.03, "formation_energy_eV_per_atom": -2.112, "band_gap_eV": 1.44, "least_direct_gap_eV": 1.45, "magnetic_order": "ferrimagnetic", "net_spin_moment_μB_per_formula_unit": 0.67, "largest_atomic_spin_moment_μB": 0.7}, "structure": {"cell": {"a": 11.461, "c": 5.611}, "sites": [["Cu", "4a", 0, 0, 0], ["Cu", "8d", 0.4181, 0.25, 0.125], ["B", "8d", 0.9993, 0.25, 0.125], ["B", "16e", 0.1477, 0.6849, 0.4474], ["O", "8d", 0.2528, 0.25, 0.125], ["O", "8d", 0.5835, 0.25, 0.125], ["O", "16e", 0.0699, 0.6585, 0.2443], ["O", "16e", 0.0737, 0.1878, 0.2983]], "relaxed_in": "r²SCAN+D4", "starting_structure": "a measured one from the Crystallography Open Database", "before_relaxation": {"space_group": "I-42d", "cell": {"a": 11.484, "c": 5.62}, "sites": [["Cu", "4a", 0, 0, 0], ["Cu", "8d", 0.4185, 0.25, 0.125], ["B", "8d", 0.9989, 0.25, 0.125], ["B", "16e", 0.1484, 0.6838, 0.4492], ["O", "8d", 0.2528, 0.25, 0.125], ["O", "8d", 0.5827, 0.25, 0.125], ["O", "16e", 0.0708, 0.659, 0.2481], ["O", "16e", 0.0745, 0.189, 0.2956]]}}, "measured": ["Measured at an unlisted temperature: a = 11.484 Å and c = 5.620 Å (Martinez-Ripoll et al., Acta Crystallographica B, 1971; COD 9013890). The relaxed volume is 0.6% smaller. In the measured cell, the relaxed fractional coordinates put every atom within 0.03 Å of its measured place."], "notes_on_the_results": {"notes": ["Relaxed CuB₂O₄: space group I-42d, 42 atoms in the primitive cell, 8.77 Å³ per atom, 4.03 g/cm³", "Neighbours: Cu1 has 4 O at 1.99 Å [CuO₄ square]. Cu2 has 4 O (2 at 1.90 and 2 at 1.97 Å) [CuO₄ square]. B1 and B2 have 4 O at 1.45 to 1.48 Å. O1, O2, O3 and O4 have 2 B at 1.45 to 1.48 Å (113 to 122° apart) and 1 Cu at 1.90 to 1.99 Å. The shortest Cu–Cu distance is 3.68 Å.", "Formation energy: −2.112 eV per atom, from fcc Cu (space group Fm-3m), α-rhombohedral B (space group R-3m) and O₂ molecules.", "Magnetism: undecided, since the lowest states are too close to rank with confidence. One has opposed spins and no net moment, and the results here are for another, which is ferrimagnetic, with a net moment of 0.67 μB per formula unit (μ₀M = 0.127 T). Spins are opposed in half of the Cu1–Cu2 pairs at 3.68 Å and in none of the Cu2–Cu2 pairs at 4.49 Å. The moments within atomic spheres, whose radii are about 0.4 of each atom's shortest bond and so grow with it, are Cu1 ±0.69, Cu2 0.70, O1 0.06, O2 0.05, O3 ±0.06, O4 0.07 μB.", "This is the lowest state found from 16 collinear starts. On the structure relaxed from parallel spins, rougher runs with fewer k-points give the states these energies in meV per Cu, by the share of pairs that are opposed: this order (half of Cu1–Cu2 at 3.68 Å, none of Cu2–Cu2 at 4.49 Å and none at 4.77 Å), −3.9; half of Cu1–Cu2 at 3.68 Å, all of Cu2–Cu2 at 4.49 Å and none at 4.77 Å, −3.9; half of Cu1–Cu2 at 3.68 Å, half of Cu2–Cu2 at 4.49 Å and half at 4.77 Å, −3.7; parallel, 0; all of Cu1–Cu2 at 3.68 Å, none of Cu2–Cu2 at 4.49 Å and none at 4.77 Å, +1.4. With the full k-points, and relaxed only where that promised a gain, this state lies 3.9 meV per Cu below parallel spins. This order promised next to none, so its structure is the one to which the parallel start relaxed. The gap depends on the order: in r²SCAN+D4 and on the same k-points, the other state, with opposed spins and no net moment, has a gap that is 0.13 eV wider. The list leaves out further states, from −3.6 up.", "Band gap (r²SCAN+D4): 1.44 eV, indirect, from a point near k = (1, 0, 0.21) to the zone-boundary point k = (0.5, 0.5, 0). Both edges belong to the majority spin. The least direct gap within one spin is 1.45 eV, at a point near k = (1, 0, 0.2). Here k is in the reciprocal axes of the conventional cell."]}, "run_times": {"this_calculation": ["The learned potential PET-MAD, first guess at the structure, which DFT may not use (42 atoms): 10 s on 4 vCPUs (AMD EPYC).", "r²SCAN+D4 single point, 6 runs (42 atoms, 24 k-points): from 10 s (light settings) to 31 s (spin-polarised) on 4 vCPUs, summing to 2.0 min.", "r²SCAN+D4 single point, 14 runs (spin-polarised): from 9 s (42 atoms, 24 k-points, light settings) to 42 s (42 atoms, 160 k-points) on 16 vCPUs, summing to 5.0 min.", "r²SCAN+D4 relaxation (42 atoms, 45 k-points, spin-polarised, 5 steps): 15 s on 16 vCPUs (AMD EPYC).", "r²SCAN+D4 single point with band energies, 2 runs (42 atoms, 160 k-points, spin-polarised): 39 s (bands at 37 k-points) and 43 s (bands at 12 k-points) on 16 vCPUs.", "Together these used 1.9 vCPU-hours."]}}